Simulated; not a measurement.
{"formula": "BaSi(PO4)2", "space_group": "C2/m", "property": "lattice thermal conductivity", "of": {"temperature_K": 600}, "method": {"name": "the phonons' Boltzmann equation with three-phonon, four-phonon and isotope scattering, and wave-like tunnelling between branches, on forces from r²SCAN", "program": "The DFT code, phono3py 4.13 and FourPhonon 1.3, with our own scripts for the force constants", "known_error": "In our test of r²SCAN near 300 K on 44 crystals that are bonded in three dimensions, it lay typically 13% above single crystals' measured values and 50% above polycrystals', and one in ten was off by a factor of 2."}, "notes": ["The crystal is taken as perfectly ordered, and any mixing of its elements on one kind of site, as in a solid solution, would usually lower the conductivity, and greatly if their masses differ widely.", "The conductivity is a mean over directions, for the perfect lattice as it is at 0 K, whether or not that survives to this temperature.", "The force constants were fitted to the forces in 118 randomly displaced supercells, with Born charges found by perturbation theory with r²SCAN.", "The strongest bonds set the cubic forces' share, which says little of a loosely held atom.", "The carriers' medians are weighted by the heat that each mode carries, and that of the free path needn't be the product of the other two. These medians follow whichever modes still carry the heat, so more scattering can raise them.", "The carriers' speed along a direction is only its part that way, and the figures that name no direction are of the mean.", "Branches are counted from the lowest at each wavevector.", "The phonons' mesh has 630 wavevectors, and a listed mode's share of the heat is that of all its equivalent wavevectors together. The modes nearest Γ also stand for the longer waves that the mesh misses, so their shares, and those of the lowest frequencies, depend on the mesh. The four-phonon rates are sampled at random, so the lifetime and share of a mode that is scattered mostly that way can be far off.", "Tunnelling between branches is in the conductivity, and is left out of the shares of the heat and of the medians.", "The grains' walls are taken to scatter every phonon. The values by axis within one grain have the bulk crystal's tunnelling.", "An element's sites are numbered in the order in which the structure lists them.", "Wavevectors q are in the reciprocal axes of the conventional cell.", "The remaining notes are on the crystal's structure and ground state.", "The gap in r²SCAN is typically 20 to 30% too narrow, by our tests."], "values": {"conductivity_W_per_m_K": 2.9, "conductivity_by_axis_W_per_m_K": {"a": 2.8, "b": 4.3, "c": 1.6}, "principal_conductivities_W_per_m_K": [1.6, 2.9, 4.3], "isotopically_pure_conductivity_W_per_m_K": 2.9, "conductivity_in_100_nm_grains_W_per_m_K": 2.7, "conductivity_by_axis_within_one_100_nm_grain_W_per_m_K": {"a": 2.6, "b": 4.1, "c": 1.4}, "frequency_below_which_heat_is_carried_in_100_nm_grains_cm-1": {"50%": 202, "90%": 552}, "percent_of_heat_by_the_lowest_three_branches_in_100_nm_grains": 32, "lattice_thermal_diffusivity_mm2_per_s": 1.0, "isochoric_heat_capacity_MJ_per_m3_K": 2.81, "heat_carriers": {"median_free_path_nm": 2.3, "median_speed_km_per_s": 3.1, "median_lifetime_ps": 0.69, "percent_of_heat_capacity_that_carries_half_the_heat": 5.6}, "heat_carriers_along_the_best_direction": {"median_speed_km_per_s": 3.0, "median_lifetime_ps": 0.6, "percent_of_heat_capacity_that_carries_half_the_heat": 3.9}, "heat_carriers_along_the_worst_direction": {"median_speed_km_per_s": 2.4, "median_lifetime_ps": 4.4, "percent_of_heat_capacity_that_carries_half_the_heat": 0.23}, "frequency_below_which_heat_is_carried_cm-1": {"50%": 162, "90%": 539}, "percent_of_heat_by_frequency_cm-1": {"0 to 100": 38, "100 to 200": 16, "200 to 300": 16, "300 to 400": 10, "400 to 500": 8, "500 to 600": 5, "600 to 700": 3, "over 700": 4}, "percent_of_heat_by_branch": {"1": 10, "2": 14, "3": 13, "4": 4, "5": 4, "6": 4, "7 to 36": 50}, "modes_that_carry_the_most_heat": [{"branch": 3, "at": "q = (0, 0, 1/7)", "equivalent_wavevectors": 2, "frequency_cm-1": 38, "speed_km_per_s": 6.1, "lifetime_ps": 15, "percent_of_heat": 3.1}, {"branch": 2, "at": "q = (0, 1/9, 0)", "equivalent_wavevectors": 2, "frequency_cm-1": 32, "speed_km_per_s": 4.0, "lifetime_ps": 22, "percent_of_heat": 2.5}, {"branch": 3, "at": "q = (1/5, 0, 0)", "equivalent_wavevectors": 2, "frequency_cm-1": 49, "speed_km_per_s": 5.3, "lifetime_ps": 7.8, "percent_of_heat": 1.8}, {"branch": 3, "at": "q = (0, 1/9, 0)", "equivalent_wavevectors": 2, "frequency_cm-1": 60, "speed_km_per_s": 6.2, "lifetime_ps": 6.4, "percent_of_heat": 1.7}, {"branch": 1, "at": "q = (1/5, 0, −1/7)", "equivalent_wavevectors": 2, "frequency_cm-1": 35, "speed_km_per_s": 3.1, "lifetime_ps": 21, "percent_of_heat": 1.4}, {"branch": 2, "at": "q = (0, 1/9, 1/7)", "equivalent_wavevectors": 4, "frequency_cm-1": 40, "speed_km_per_s": 3.6, "lifetime_ps": 8.9, "percent_of_heat": 1.3}, {"branch": 1, "at": "q = (0, 1/9, 1/7)", "equivalent_wavevectors": 4, "frequency_cm-1": 38, "speed_km_per_s": 3.6, "lifetime_ps": 7.7, "percent_of_heat": 1.1}, {"branch": 2, "at": "q = (1/5, 0, 0)", "equivalent_wavevectors": 2, "frequency_cm-1": 34, "speed_km_per_s": 3.6, "lifetime_ps": 11, "percent_of_heat": 1.1}], "heat_capacity_weighted_anharmonic_linewidth_percent_of_frequency": 3.8, "cubic_forces_at_classical_thermal_displacements_percent_of_harmonic": 17, "four_phonon_percent_of_heat_carrying_phonons_scattering": 17, "tunnelling_percent_of_conductivity": 20}, "structure": {"cell": {"a": 7.902, "b": 4.974, "c": 7.658, "beta": 94.73}, "sites": [["Ba", "2a", 0, 0, 0], ["Si", "2c", 0, 0, 0.5], ["P", "4i", 0.3658, 0, 0.6909], ["O", "4i", 0.2171, 0, 0.5524], ["O", "4i", 0.3203, 0, 0.8793], ["O", "8j", 0.0233, 0.2478, 0.3348]], "relaxed_in": "r²SCAN", "starting_structure": "a calculated one from the Open Quantum Materials Database"}, "ground_state": {"method": "r²SCAN", "program": "dft", "energy_above_hull_meV_per_atom": 0, "magnetic_order": "none"}, "notes_on_the_results": {"notes": ["The direction of the lowest principal value lies 5° from the normal to a and b.", "The conductivity would be 21% higher without four-phonon scattering, and 1% lower in the relaxation-time approximation.", "Our own correction for the longest sound waves, which phono3py's mesh samples poorly, gives 7% of the conductivity.", "Tunnelling isn't calculated again for the mean values without four-phonon scattering, with one isotope of each element and in grains, but is held at 0.57 W/(m K).", "By the fitted force constants, the lowest optical mode at Γ is 89 cm⁻¹, moving the atoms mostly along a, with 60% of its kinetic energy on Ba, 22% on O (13% on O3) and 11% on P; and the lowest mode of the waves that double the cell, at q = (1, 0, 1/2), is 45 cm⁻¹, moving the atoms mostly along b, with 55% of its kinetic energy on Ba and 43% on O (37% on O3).", "A separate calculation of its harmonic spectrum, by frozen waves, found no imaginary mode at its own wavevectors."]}, "run_times": {"this_property": ["Drawing of randomly displaced supercells: 2 s on 4 vCPUs (Intel Xeon).", "r²SCAN single point, 72 runs: from 10 s (36 atoms, 2×2×2 k-mesh) to 22 s (48 atoms, 2×2×2 k-mesh) on 4 vCPUs (AMD EPYC), summing to 19 min.", "r²SCAN single point, 50 runs: from 7 s (60 atoms, 6 k-points) to 23 s (60 atoms, 2×2×2 k-mesh) on 16 vCPUs, summing to 8.1 min.", "r²SCAN DFPT permittivity and Born charges with their ground state (12 atoms, 64 k-points, further k-points of its own for the field's response): 9 s on 16 vCPUs (AMD EPYC).", "phono3py and FourPhonon, phonon Boltzmann transport with three-phonon scattering and randomly sampled four-phonon processes, after a fit of force constants to given forces (12 atoms, 630 three-phonon q-points): 7.2 min on 16 vCPUs (AMD EPYC).", "Together these used 5.4 vCPU-hours."]}}